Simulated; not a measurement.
{"film": "amorphous In–Ga–Zn oxide (In:Ga:Zn = 1:4:1)", "defect": "an oxygen vacancy", "method": "Plane-wave PAW DFT in VASP 6.6.1, with the potentials In_d, Ga_d_GW, Zn, O and H, at 450 eV, in a periodic amorphous cell of about 72 metal atoms, made self-consistent at the one k-point (¼, ¼, ¼). Each run begins with a rough one in PBEsol, which in a charged cell gives a BRMIX warning, as it starts from neutral atoms. Every run is a single point at a structure that r²SCAN relaxed in our DFT code, in a cell that a learned potential had quenched. A defect's structure is a minimum from a search about one site. It needn't be the lowest there, nor its charge the stable one. The cell has one defect for about 100 O, and a uniform background cancels any charge. Its O are matched to the perfect film's by the least movement, which also names any vacant site, and a distance from the defect is from the nearest of that site and its H. r²SCAN and LAK are meta-GGAs, and HSE06 is a screened hybrid. A quadrupole coupling, as NMR sees it, is C_Q = eQV_zz/h, where V_zz is the largest principal value in size of the electric field gradient at the nucleus, with the atoms at rest and no spin. η is that tensor's asymmetry, from 0 to 1, and near 1 the sign of C_Q means little. Q is 2.85783 for ²H, −25.58 for ¹⁷O, 772 for ¹¹⁵In, 107 for ⁷¹Ga and 122 for ⁶⁷Zn, in mb (Pyykkö, Mol. Phys. 116, 1328, 2018), the last good to 8%. The cores are frozen, so their polarisation is left out. The atoms described are any H, any hydroxyl's O, the nearest metal to any H on metal and, where electrons are trapped, the nearby metal or pair of metals whose spheres gain most s electrons in r²SCAN. Beside an H, those must also match the metals that hold the electrons in our DFT code. If that leaves no O or no metal, the most changed one is added, which is that within 4 Å whose 1s level the defect moves most, up or down. In, Ga and Zn count as bonded to O within 2.65, 2.35 and 2.5 Å, and to H within 2.45, 2.2 and 2.25, and H to O within 1.3.", "film's_making": "The film is modelled by 8 cubic, periodic and stoichiometric cells of 174 atoms, with no surface and no hydrogen of their own. A learned potential cooled each from a melt, at 10 K/ps from 1,900 to 700 K, at no pressure. r²SCAN relaxed the cells to zero pressure, though a cube keeps a shear stress of about 1 GPa, and aged them: it put a vacancy (neutral, and +2) or a proton at each O, or a hydride beside each metal atom, relaxed, undid that and relaxed again, and kept any form that was over 0.04 eV lower with no O–O or metal–metal bond. A wider search can still find lower ones. A sputtered or ALD film isn't made so, and its structure may differ.", "known_errors": "Against PySCF's r²SCAN with all electrons in 11 small molecules, the gradients at In, Ga and Zn were on average 10 to 12% too small with the usual potentials, and 2 to 4% with semicore ones, which free the next s and p shells. With either they were about 4% too small at O, and 3% too large at H. In four cells of amorphous InGaZnO₄, semicore potentials raised In's by 10%, Ga's by 9% and Zn's by 4%. No value here is corrected for that. In five defects' cells with the usual potentials, a cutoff of 600 eV or four k-points moved an element's in r²SCAN by under 1% on average. No larger cell was tried, and no second code has repeated a film.", "lab_check": "Against seven measured couplings of Zn, Ga and O in crystalline oxides and hydroxides, r²SCAN's median miss was 20%, which misses our bar of 15%, LAK's 20% and HSE06's 18%. r²SCAN's were 20 to 26% too small at three Ga, 43% at the one Zn, and up to 17% too large at three O. With semicore potentials, which we tried afterwards, its median miss was 18%. We found none at In or H, or in a film.", "series": "Quadrupole couplings: oxygen vacancies in amorphous In–Ga–Zn oxide (In:Ga:Zn = 1:4:1)", "cell": {"name": "cell 8, site 73", "atoms_with_no_defect": "In12 Ga48 Zn12 O102", "side_Å": 12.8, "film's_density_g/cm³": 5.53}, "charge": "+2", "metals_about_the_vacant_site_in_the_perfect_film": "InGa2", "atoms_within_4_Å_of_the_defect_or_described_below,_by_their_numbers_in_this_cell,_xyz_in_Å": "the vacant site: 0.00 0.00 0.00; O 79: 0.43 1.34 -0.54; Ga 32: 1.39 1.19 0.99; In 8: 1.32 -0.41 -1.60; O 114: 2.48 -0.17 0.32; Ga 43: -2.44 -0.32 0.96; O 163: -0.57 -0.91 -2.42; O 115: 0.79 0.63 2.59; O 138: -2.67 0.52 -0.71; O 128: -1.92 1.26 1.78; Ga 35: -1.80 0.42 -2.37; O 100: -2.28 -2.06 0.18; O 151: 0.03 -2.99 1.67; In 4: -0.17 3.27 -1.24; O 80: 2.16 -2.33 -1.54; O 167: -1.04 2.01 -2.76; Ga 50: -0.97 -3.47 0.25; O 78: -1.74 -1.15 3.10; Zn 65: 1.86 -2.78 1.86; O 131: 2.55 2.62 1.16; O 139: 2.43 0.65 -2.97; O 156: -0.23 -3.67 -1.41; In 3: -1.13 0.86 3.69", "nuclei": [{"nucleus": "¹⁷O of atom 131", "is": "the most changed O within 4 Å", "neighbours_(and_how_many_O_each_metal_has)": "Ga at 1.85 Å (4 O), Ga at 1.88 Å (4 O), Ga at 1.89 Å (5 O)", "from_the_defect_Å": 3.83, "in_the_perfect_film": "Ga at 1.81 Å (5 O), Ga at 1.89 Å (5 O), Ga at 1.95 Å (5 O)", "moved_from_there_Å": 0.44, "in_the_perfect_film_in_r²SCAN": {"C_Q_MHz": 4.89, "η": 0.79}, "C_Q_MHz": {"r²SCAN": 6.2, "LAK": 5.84, "HSE06": 6.38}, "η": {"r²SCAN": 0.08, "LAK": 0.1, "HSE06": 0.08}}, {"nucleus": "⁶⁷Zn of atom 65", "is": "the most changed metal within 4 Å", "neighbours": "O at 1.84, 1.85 and 1.98 Å; nearest metal In at 3.07 Å", "from_the_defect_Å": 3.83, "in_the_perfect_film": "O at 1.91, 1.97, 2.08 and 2.11 Å; nearest metal Ga at 3.08 Å", "moved_from_there_Å": 0.73, "in_the_perfect_film_in_r²SCAN": {"C_Q_MHz": -23.9, "η": 0.62}, "C_Q_MHz": {"r²SCAN": 46.9, "LAK": 47.7, "HSE06": 48.1}, "η": {"r²SCAN": 0.72, "LAK": 0.7, "HSE06": 0.77}}], "other_atoms_within_4_Å": {"columns": "the atom (and its neighbours), its distance from the defect in Å, C_Q in MHz in the perfect film in r²SCAN, the same here in r²SCAN, LAK and HSE06, and η here in r²SCAN", "rows": ["O 79 (In2Ga, was InGa2) 1.51 3.62 4.92 4.54 5.16 0.12", "Ga 32 (4 O, was 5 O) 2.07 19.7 -19.4 -19.4 -20.2 0.43", "In 8 (5 O, was 4 O) 2.12 -208 110 108 115 0.59", "O 114 (InGa2, was Ga2Zn) 2.51 3.81 -4.04 -3.85 -4.15 0.85", "Ga 43 (4 O) 2.64 16.5 27.1 27.0 27.8 0.52", "O 163 (InGaZn) 2.65 5.41 5.81 5.35 6.02 0.36", "O 115 (InGa2) 2.78 3.75 4.46 4.09 4.70 0.56", "O 138 (Ga3) 2.81 4.82 4.85 4.63 4.98 0.43", "O 128 (InGa2) 2.90 5.29 5.31 4.90 5.55 0.35", "Ga 35 (4 O) 3.00 20.3 22.9 22.9 23.6 0.29", "O 100 (Ga3) 3.07 5.99 6.73 6.37 6.89 0.12", "O 151 (InGaZn) 3.42 5.19 4.74 4.29 4.95 0.83", "In 4 (6 O) 3.50 161 174 174 182 0.38", "O 80 (InGa2) 3.53 5.57 5.33 4.91 5.58 0.64", "O 167 (InGa2) 3.57 5.20 4.55 4.21 4.75 0.69", "Ga 50 (4 O) 3.61 -18.8 17.1 17.3 18.1 0.86", "O 78 (In2Ga) 3.74 4.84 3.44 3.18 3.63 0.38", "O 139 (InGaZn) 3.89 5.25 4.91 4.67 5.08 0.72", "O 156 (Ga2Zn) 3.94 5.62 6.34 6.03 6.48 0.80", "In 3 (6 O) 3.95 -121 -130 -129 -137 0.51"]}, "run_times": ["r²SCAN ground state, with core levels and field gradients, in VASP, 2 runs (173 to 174 atoms): 554 to 799 s each on 16 vCPUs (AMD EPYC).", "LAK ground state, with core levels and field gradients, in VASP (173 atoms): 1,032 s on 16 vCPUs (AMD EPYC).", "HSE06 ground state, with core levels and field gradients, in VASP (173 atoms): 3,486 s on 16 vCPUs (AMD EPYC)."]}